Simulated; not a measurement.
{"property": "core-level binding energies and their shifts (XPS)", "surface": "bare RuAl(110)", "species": "MeSH (methanethiol), after a reaction on the surface. It is split into CH3S (bonded to the surface's Ru) and H (bonded to the surface's Ru). Within the adsorbate 1 S–H bond opened.", "structure_from": "r²SCAN+rVV10 in our DFT code relaxed it, after a search with a learned potential. That search was for the whole adsorbate and met this product on the way, so other products may lie lower, and the barrier to it wasn't calculated. In that functional it lies at -3.05 eV from the clean slab and the free adsorbate.", "series": ["Core levels of the products of the adsorption of H2S and the thiols, RSH, on bare RuAl(110), changing the group R", "Core levels of the products of the adsorption of MeSH on bare silicides and aluminides, changing the compound"], "slab": "The slab was cut from the bulk crystal, with 4 atomic layers. The lowest 2 are held at the bulk's places. Here its cell has 32 Ru, 32 Al, C, S and 4 H in all, on 1.00 nm², which makes 1.00 of the added species per nm².", "definition": "A binding energy is the energy that takes one electron out of that atom's core shell, with the other electrons relaxed and the nuclei held, as in the main line of an X-ray photoelectron spectrum (XPS). It counts from the Fermi level. For a shift from a gas, the clean face's work function is added. A shift is this line less the other, so that a positive one is a higher binding energy. Its initial-state part is the change in the depth of the shell's Kohn–Sham level without a hole, and its final-state part is the rest, which is negative where the hole is better screened. Satellites, multiplets and vibrations are left out.", "method": "Plane-wave PAW DFT in VASP 6.6.1, in r²SCAN, RPBE and PBEsol, all on that one structure, with a cutoff of 450 eV, real-space projectors, Gaussian smearing of 0.15 eV, a Γ-centred 3×3 mesh, and the Coulomb kernel cut off across the vacuum. The PAW files are Ru, Al_GW, C, S_GW and H. Each energy is the difference of two self-consistent total energies, with and without the hole (ΔSCF). The hole is spherical and has no spin, and the rest of the core is frozen. The runs have no spin. The electron goes to the Fermi level. Our own classical correction, for a charge and its mirror image with the calculated dipole, takes out the repulsion of the hole's periodic images. Charges are Bader's, from critic2, and count the hole's own. They're only a rough guide to a shift, since a hole makes its atom's basin swell, and the border between two atoms of one element moves easily. So a species' gain of Bader electrons overstates what the hole draws from the slab, most of all where its atom is bonded to the surface. A bond here is a distance within about 0.4 Å of the sum of two covalent radii.", "scale": "The calculation gives only differences, so each functional is made to match one measured line of each element, which no shift depends on: S 2p3/2 at 170.2 eV in H2S gas (as given by Jolly, 1980); C 1s at 290.84 eV in CH4 gas (as given by Wang and Chong, 2025); Ru 3d5/2 at 280 eV from the Fermi level in ruthenium (as given by the X-Ray Data Booklet); Al 2p3/2 at 72.7 eV from the Fermi level in aluminium (as given by Preobrajenski et al., 2021).", "known_errors": "Our lab check was on faces of metals, clean and with atoms or small molecules. r²SCAN missed 19 measured shifts of the substrate's own top atoms by 0.07 eV on average, or 20% of their mean size (RPBE by 0.06 eV and PBEsol by 0.06 eV), and by 0.1 at most, and had the right sign in 15 of the 15 of 0.2 eV or more. It missed 34 binding energies by 0.20 eV on average, or 0.05% (RPBE by 0.26 eV and PBEsol by 0.27 eV), and by 0.7 at most. In a change of those from one species or surface to another it missed by 0.29 eV, or 23% of the changes' mean size. That met our own marks. It had no case like this one, with such a species on this sort of substrate, so these values' errors may be larger. The scale of Ru and Al is set in a metallic crystal, and carries over to other materials less well. On such scales r²SCAN's binding energies of gases were off from measurements by -0.1 to +0.1 eV for Sn, -1.2 to -0.3 eV for Ti, -1.1 to -0.3 eV for Cr, +0.3 to +0.4 eV for Fe and +0.2 to +0.9 eV for Co (at most 0.3%), and no other element was tested. A distance between such a line and another element's has that error too, and shifts between like compounds should be surer. On the molecules by which we chose the PAW files, r²SCAN's shifts differed on average from those of all-electron PySCF, whose whole core relaxes, by 0.29 eV for S (6%; 6 molecules; 0.05 eV in the final-state part alone), 0.05 eV for C (1%; 10 molecules; 0.03 eV in the final-state part alone), 0.34 eV for Ru (5%; 3 molecules; 0.07 eV in the final-state part alone) and 0.15 eV for Al (6%; 6 molecules; 0.09 eV in the final-state part alone). In tests on Al, Cu or Ru, a line moved by 0.02 eV on average and 0.07 at most with the holes twice as far apart, at the same coverage (6 holes, in PBEsol); by 0.01 eV on average and 0.02 at most with a finer k-mesh (6 holes, in PBEsol); by 0.04 eV on average and 0.14 at most with a cutoff of 600 eV and exact projectors (6 holes, in r²SCAN). At the top of a tall species the holes' distance moved one by 0.11 eV. No thicker slab of a metal was tested. No shift of a surface species from a free molecule was checked against measurements, and such a one also has the error of the face's vacuum level. The lines are for this coverage, and include the field of the species in the other cells. In three PBEsol tests outside metals, a quarter of the coverage moved a line by 0.14 to 0.37 eV, or 14 to 27% of the species' change to the vacuum level. A line also depends on its structure: bonds 0.02 Å shorter moved one molecule's Hf 4f by 0.22 eV.", "substrate": {"about": "Its own lines are of a hole in a supercell of 128 atoms of the bulk crystal, at the slab's calculated lattice. The scales' crystals have lattices of their own, so even a pure metal's line can differ a little from the one that sets its scale.", "binding_energy_eV": {"Ru 3d5/2": {"r²SCAN": 278.67, "RPBE": 278.71, "PBEsol": 278.68}, "Al 2p3/2": {"r²SCAN": 71.62, "RPBE": 71.71, "PBEsol": 71.67}}, "clean_face's_work_function_eV": {"r²SCAN": 4.75, "RPBE": 4.58, "PBEsol": 4.8}, "work_function_with_the_species_in_r²SCAN_eV": 4.36}, "lines": [{"line": "S 2p3/2", "atom": "S1", "which_is": "S in CH3S, bonded to C, and to 2 Ru of the surface", "atoms_like_it_with_itself": 1, "bond_lengths_ang": {"C": [1.83], "surface Ru": [2.29, 2.31]}, "height_over_the_clean_face's_outermost_heavy_atom_ang": 1.9, "binding_energy_eV": {"r²SCAN": 162.32, "RPBE": 162.37, "PBEsol": 162.44}, "shifts": [{"from": "free MeSH's S bonded to H and C", "eV": {"r²SCAN": -2.39, "RPBE": -2.5, "PBEsol": -2.27}, "initial-state_part_in_r²SCAN_eV": 1.52, "final-state_part_in_r²SCAN_eV": -3.91}], "in_r²SCAN": {"bader_charge_without_and_with_the_hole_e": [-0.31, -0.33], "species'_gain_of_bader_electrons_with_the_hole": 0.81, "correction_for_the_hole's_images_already_included_eV": -0.01}}, {"line": "C 1s", "atom": "C2", "which_is": "C in CH3S, bonded to 3 H and S", "atoms_like_it_with_itself": 1, "bond_lengths_ang": {"H": [1.09, 1.09, 1.09], "S": [1.83]}, "height_over_the_clean_face's_outermost_heavy_atom_ang": 3.1, "binding_energy_eV": {"r²SCAN": 284.43, "RPBE": 284.43, "PBEsol": 284.43}, "shifts": [{"from": "free MeSH's C bonded to 3 H and S", "eV": {"r²SCAN": -2.43, "RPBE": -2.52, "PBEsol": -2.38}, "initial-state_part_in_r²SCAN_eV": 0.54, "final-state_part_in_r²SCAN_eV": -2.97}], "in_r²SCAN": {"bader_charge_without_and_with_the_hole_e": [-0.14, -1.13], "species'_gain_of_bader_electrons_with_the_hole": 0.63, "correction_for_the_hole's_images_already_included_eV": -0.05}}, {"line": "Ru 3d5/2", "atom": "Ru3", "which_is": "surface Ru bonded to H, 6 Al and 4 Ru, and to S of the species", "atoms_like_it_with_itself": 1, "bond_lengths_ang": {"H": [1.78], "Al": [2.61, 2.61, 2.62, 2.62, 2.68, 2.74], "Ru": [2.95, 2.97, 3.09, 3.11], "species S": [2.31]}, "height_over_the_clean_face's_outermost_heavy_atom_ang": 0.2, "binding_energy_eV": {"r²SCAN": 279.12, "RPBE": 279.13, "PBEsol": 279.09}, "shifts": [{"from": "the substrate's own line", "eV": {"r²SCAN": 0.45, "RPBE": 0.42, "PBEsol": 0.41}, "initial-state_part_in_r²SCAN_eV": 0.49, "final-state_part_in_r²SCAN_eV": -0.04}], "in_r²SCAN": {"bader_charge_without_and_with_the_hole_e": [-1.27, -1.21], "correction_for_the_hole's_images_already_included_eV": 0.0}}, {"line": "Ru 3d5/2", "atom": "Ru4", "which_is": "surface Ru bonded to H, 6 Al and 4 Ru", "atoms_like_it_with_itself": 1, "bond_lengths_ang": {"H": [1.84], "Al": [2.57, 2.57, 2.58, 2.58, 2.6, 2.62], "Ru": [2.97, 3.01, 3.02, 3.04]}, "height_over_the_clean_face's_outermost_heavy_atom_ang": 0.1, "binding_energy_eV": {"r²SCAN": 278.62, "RPBE": 278.65, "PBEsol": 278.63}, "shifts": [{"from": "the substrate's own line", "eV": {"r²SCAN": -0.05, "RPBE": -0.06, "PBEsol": -0.06}, "initial-state_part_in_r²SCAN_eV": 0.05, "final-state_part_in_r²SCAN_eV": -0.1}], "in_r²SCAN": {"bader_charge_without_and_with_the_hole_e": [-1.67, -1.52], "correction_for_the_hole's_images_already_included_eV": 0.0}}, {"line": "Ru 3d5/2", "atom": "Ru5", "which_is": "surface Ru bonded to 6 Al and 4 Ru, and to S of the species", "atoms_like_it_with_itself": 1, "bond_lengths_ang": {"Al": [2.57, 2.6, 2.6, 2.63, 2.64, 2.71], "Ru": [2.95, 2.96, 3.05, 3.09], "species S": [2.29]}, "height_over_the_clean_face's_outermost_heavy_atom_ang": 0.1, "binding_energy_eV": {"r²SCAN": 279.0, "RPBE": 279.01, "PBEsol": 278.98}, "shifts": [{"from": "the substrate's own line", "eV": {"r²SCAN": 0.34, "RPBE": 0.3, "PBEsol": 0.3}, "initial-state_part_in_r²SCAN_eV": 0.39, "final-state_part_in_r²SCAN_eV": -0.05}], "in_r²SCAN": {"bader_charge_without_and_with_the_hole_e": [-1.48, -1.38], "correction_for_the_hole's_images_already_included_eV": 0.0}}], "agreement_of_the_functionals": {"shifts_whose_sign_they_agree_on": 4, "shifts_whose_sign_they_disagree_on": 0, "other_shifts_within_0.1_eV_of_zero_in_one_or_more": 1, "their_mean_span": "0.09 eV, or 8% of the shifts' mean size"}, "clean_face's_top_atoms'_binding_energies_in_r²SCAN_eV": ["Ru bonded to 6 Al and 4 Ru, 0.0 Å deep: 278.53", "Ru bonded to 8 Al and 6 Ru, 2.1 Å deep: 278.81"], "structure": {"about": "In Å, with z along the outward normal. The atoms with lines are numbered, and the rest of the species and the slab's nearest atoms follow.", "cell_ang": [[11.907, 0.0, 0.0], [-5.954, 8.42, 0.0], [0.0, 0.0, 20.0]], "atoms": ["S1 0.00 0.00 0.00", "C2 0.05 1.43 1.14", "Ru3 1.52 -0.02 -1.74", "Ru4 4.48 -0.04 -1.88", "Ru5 -1.43 0.00 -1.79", "H 0.10 2.38 0.60", "H -0.85 1.39 1.75", "H 0.93 1.31 1.77", "H 3.01 0.39 -0.86", "Al 6.00 -2.11 -1.94", "Al 6.00 2.04 -1.93", "Al -2.93 2.08 -1.91", "Al 3.04 -0.04 -4.02", "Al 3.01 -2.15 -1.95", "Al 0.04 2.12 -2.01", "Al 3.01 2.11 -1.95", "Al -2.91 -2.13 -1.93", "Al 5.99 -0.03 -4.02", "Al 0.04 -2.17 -2.00", "Al 0.04 -0.04 -3.98", "Al -2.94 -0.03 -4.05", "Ru -4.39 -0.04 -1.95", "Ru 4.51 2.07 -4.03", "Ru 4.51 -2.15 -4.03", "Ru -1.45 2.06 -4.03", "Ru -1.45 -2.13 -4.04", "Ru 1.54 2.05 -4.03", "Ru 1.53 -2.13 -4.03", "Ru 1.53 4.20 -1.94", "Ru -1.44 4.19 -1.95"]}, "run_times": ["the ground state of a slab in VASP, in PBEsol and then RPBE and then r²SCAN (70 atoms): 1,035 s on 16 vCPUs (AMD EPYC).", "a core hole of a slab in VASP, in PBEsol and then RPBE and then r²SCAN, 5 runs (70 atoms): 744 to 1,672 s each on 16 vCPUs (AMD EPYC)."]}